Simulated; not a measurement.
{"series": "on hydroxylated monoclinic ZrO₂(-111), with 2.3 terminal OH, 2.3 bridging OH and 2.3 H₂O per nm²: MCl₃ binds at O–H and loses Cl as HCl", "what_changes": "the central atom M", "about": "These values are gathered from the members' own records, and the series may have further members that aren't given here. A pair of members is compared in the methods that have both. The methods disagree on it if two put it in opposite orders, each by more than any stated margin, and it's otherwise too close to tell if one is within that margin. Signs are counted likewise. A percentage is null where the mean size is within the margin. Agreement between methods doesn't show that they're right.", "quantities": [{"quantity": "the barrier from the lowest earlier minimum on the surface to the saddle, in eV", "methods_and_checks": ["Plane-wave PAW DFT on slabs in VASP 6.6.1, with no zero-point terms. A learned potential proposed the structures, r²SCAN+rVV10 converged them, and any other method is a single point on those. This sort of step missed our check against measurements. Against 4 measured apparent activation energies, of silanes with silica's OH and of water with Al–CH₃, with zero-point terms added, r²SCAN+rVV10 was off by 0.27 eV on average (31% of their mean size), and too low in 2. On the same structures the error was 0.26 eV (30%) in HSE06-D3(BJ), 0.28 eV (33%) in rev-vdW-DF2, 0.48 eV (56%) in RPBE. Of 5 differences over 0.3 eV between those cases, r²SCAN+rVV10 had the right sign in 3, and was off by 0.45 eV (55%) on average. One reference was measured in supercritical CO₂, and one is our slope through two measured rates. No barrier of a metal precursor, or on a nitride, was checked. As a rough test of energies, one molecule's ligand exchanges in r²SCAN+rVV10 released this share of a whole cycle's measured heat, which includes the film's condensation: 72% for Al₂O₃. These checks, and any counts of repeated searches, are from calculations in our DFT code, another code. On our DFT code's structures for 81 cases, VASP's barriers and energies differed from that code's by a mean 0.016 eV in r²SCAN+rVV10 (1.4% of their mean size), by 0.009 eV or less in HSE06-D3(BJ) and RPBE (under 1%), and by 0.031 eV in rev-vdW-DF2 (3%). In the 38 quickest of 64 cases that were repeated whole, r²SCAN+rVV10's values differed by a median 0.013 eV (1%). But three of those searches ended with another path or site, and had values up to fourfold, or 1.5 eV, apart. RPBE has no dispersion term, so can put a state that dispersion binds, as it does a large adsorbed molecule, far too high. The methods' agreement is therefore also counted without it."], "members": [{"member": "Al (monomer)", "note": "Its own record lists a doubt.", "r²SCAN+rVV10": 1.09, "HSE06-D3(BJ)": 1.25, "rev-vdW-DF2": 1.03, "RPBE": 1.07}, {"member": "B", "note": "Its own record lists a doubt. Its largest rise ends at a product far above its lowest.", "r²SCAN+rVV10": 0.58, "HSE06-D3(BJ)": 0.67, "rev-vdW-DF2": 0.51, "RPBE": 0.57}], "agreement": {"margin": 0.03, "all methods but RPBE": {"on_each_member's_sign": {"agree": 2, "disagree": 0}, "on_each_pair's_order": {"agree": 1, "disagree": 0}}, "all methods": {"on_each_member's_sign": {"agree": 2, "disagree": 0}, "on_each_pair's_order": {"agree": 1, "disagree": 0}}, "HSE06-D3(BJ) against r²SCAN+rVV10": {"on_each_member's_sign": {"agree": 2, "disagree": 0}, "on_each_pair's_order": {"agree": 1, "disagree": 0}, "mean_difference": 0.125, "mean_absolute_difference_as_percent_of_the_mean_size": 15.0, "mean_absolute_difference_in_changes_between_members_as_percent_of_their_mean_size": 13.7}, "rev-vdW-DF2 against r²SCAN+rVV10": {"on_each_member's_sign": {"agree": 2, "disagree": 0}, "on_each_pair's_order": {"agree": 1, "disagree": 0}, "mean_difference": -0.065, "mean_absolute_difference_as_percent_of_the_mean_size": 7.8, "mean_absolute_difference_in_changes_between_members_as_percent_of_their_mean_size": 2.0}, "RPBE against r²SCAN+rVV10": {"on_each_member's_sign": {"agree": 2, "disagree": 0}, "on_each_pair's_order": {"agree": 1, "disagree": 0}, "mean_difference": -0.015, "mean_absolute_difference_as_percent_of_the_mean_size": 1.8, "mean_absolute_difference_in_changes_between_members_as_percent_of_their_mean_size": 2.0}}}, {"quantity": "the largest rise on the whole way from the reactants to the products, any desorption included, in eV", "methods_and_checks": ["Plane-wave PAW DFT on slabs in VASP 6.6.1, with no zero-point terms. A learned potential proposed the structures, r²SCAN+rVV10 converged them, and any other method is a single point on those. This sort of step missed our check against measurements. Against 4 measured apparent activation energies, of silanes with silica's OH and of water with Al–CH₃, with zero-point terms added, r²SCAN+rVV10 was off by 0.27 eV on average (31% of their mean size), and too low in 2. On the same structures the error was 0.26 eV (30%) in HSE06-D3(BJ), 0.28 eV (33%) in rev-vdW-DF2, 0.48 eV (56%) in RPBE. Of 5 differences over 0.3 eV between those cases, r²SCAN+rVV10 had the right sign in 3, and was off by 0.45 eV (55%) on average. One reference was measured in supercritical CO₂, and one is our slope through two measured rates. No barrier of a metal precursor, or on a nitride, was checked. As a rough test of energies, one molecule's ligand exchanges in r²SCAN+rVV10 released this share of a whole cycle's measured heat, which includes the film's condensation: 72% for Al₂O₃. These checks, and any counts of repeated searches, are from calculations in our DFT code, another code. On our DFT code's structures for 81 cases, VASP's barriers and energies differed from that code's by a mean 0.016 eV in r²SCAN+rVV10 (1.4% of their mean size), by 0.009 eV or less in HSE06-D3(BJ) and RPBE (under 1%), and by 0.031 eV in rev-vdW-DF2 (3%). In the 38 quickest of 64 cases that were repeated whole, r²SCAN+rVV10's values differed by a median 0.013 eV (1%). But three of those searches ended with another path or site, and had values up to fourfold, or 1.5 eV, apart. RPBE has no dispersion term, so can put a state that dispersion binds, as it does a large adsorbed molecule, far too high. The methods' agreement is therefore also counted without it."], "members": [{"member": "Al (monomer)", "note": "Its own record lists a doubt.", "r²SCAN+rVV10": 1.36, "HSE06-D3(BJ)": 1.48, "rev-vdW-DF2": 1.25, "RPBE": 1.07}, {"member": "B", "note": "Its own record lists a doubt. Its largest rise ends at a product far above its lowest.", "r²SCAN+rVV10": 0.93, "HSE06-D3(BJ)": 0.91, "rev-vdW-DF2": 0.79, "RPBE": 0.57}], "agreement": {"margin": 0.03, "all methods but RPBE": {"on_each_member's_sign": {"agree": 2, "disagree": 0}, "on_each_pair's_order": {"agree": 1, "disagree": 0}}, "all methods": {"on_each_member's_sign": {"agree": 2, "disagree": 0}, "on_each_pair's_order": {"agree": 1, "disagree": 0}}, "HSE06-D3(BJ) against r²SCAN+rVV10": {"on_each_member's_sign": {"agree": 2, "disagree": 0}, "on_each_pair's_order": {"agree": 1, "disagree": 0}, "mean_difference": 0.05, "mean_absolute_difference_as_percent_of_the_mean_size": 6.1, "mean_absolute_difference_in_changes_between_members_as_percent_of_their_mean_size": 32.6}, "rev-vdW-DF2 against r²SCAN+rVV10": {"on_each_member's_sign": {"agree": 2, "disagree": 0}, "on_each_pair's_order": {"agree": 1, "disagree": 0}, "mean_difference": -0.125, "mean_absolute_difference_as_percent_of_the_mean_size": 10.9, "mean_absolute_difference_in_changes_between_members_as_percent_of_their_mean_size": 7.0}, "RPBE against r²SCAN+rVV10": {"on_each_member's_sign": {"agree": 2, "disagree": 0}, "on_each_pair's_order": {"agree": 1, "disagree": 0}, "mean_difference": -0.325, "mean_absolute_difference_as_percent_of_the_mean_size": 28.4, "mean_absolute_difference_in_changes_between_members_as_percent_of_their_mean_size": 16.3}}}, {"quantity": "the saddle's energy from the gas, in eV", "methods_and_checks": ["Plane-wave PAW DFT on slabs in VASP 6.6.1, with no zero-point terms. A learned potential proposed the structures, r²SCAN+rVV10 converged them, and any other method is a single point on those. This sort of step missed our check against measurements. Against 4 measured apparent activation energies, of silanes with silica's OH and of water with Al–CH₃, with zero-point terms added, r²SCAN+rVV10 was off by 0.27 eV on average (31% of their mean size), and too low in 2. On the same structures the error was 0.26 eV (30%) in HSE06-D3(BJ), 0.28 eV (33%) in rev-vdW-DF2, 0.48 eV (56%) in RPBE. Of 5 differences over 0.3 eV between those cases, r²SCAN+rVV10 had the right sign in 3, and was off by 0.45 eV (55%) on average. One reference was measured in supercritical CO₂, and one is our slope through two measured rates. No barrier of a metal precursor, or on a nitride, was checked. As a rough test of energies, one molecule's ligand exchanges in r²SCAN+rVV10 released this share of a whole cycle's measured heat, which includes the film's condensation: 72% for Al₂O₃. These checks, and any counts of repeated searches, are from calculations in our DFT code, another code. On our DFT code's structures for 81 cases, VASP's barriers and energies differed from that code's by a mean 0.016 eV in r²SCAN+rVV10 (1.4% of their mean size), by 0.009 eV or less in HSE06-D3(BJ) and RPBE (under 1%), and by 0.031 eV in rev-vdW-DF2 (3%). In the 38 quickest of 64 cases that were repeated whole, r²SCAN+rVV10's values differed by a median 0.013 eV (1%). But three of those searches ended with another path or site, and had values up to fourfold, or 1.5 eV, apart. RPBE has no dispersion term, so can put a state that dispersion binds, as it does a large adsorbed molecule, far too high. The methods' agreement is therefore also counted without it."], "members": [{"member": "Al (monomer)", "note": "Its own record lists a doubt.", "r²SCAN+rVV10": -2.37, "HSE06-D3(BJ)": -2.45, "rev-vdW-DF2": -2.01, "RPBE": -0.56}, {"member": "B", "note": "Its own record lists a doubt. Its largest rise ends at a product far above its lowest. Its saddle is very loose, or another motion's.", "r²SCAN+rVV10": -1.29, "HSE06-D3(BJ)": -1.31, "rev-vdW-DF2": -1.11, "RPBE": 0.05}], "agreement": {"margin": 0.03, "all methods but RPBE": {"on_each_member's_sign": {"agree": 2, "disagree": 0}, "on_each_pair's_order": {"agree": 1, "disagree": 0}}, "all methods": {"on_each_member's_sign": {"agree": 1, "disagree": 1}, "on_each_pair's_order": {"agree": 1, "disagree": 0}}, "HSE06-D3(BJ) against r²SCAN+rVV10": {"on_each_member's_sign": {"agree": 2, "disagree": 0}, "on_each_pair's_order": {"agree": 1, "disagree": 0}, "mean_difference": -0.05, "mean_absolute_difference_as_percent_of_the_mean_size": 2.7, "mean_absolute_difference_in_changes_between_members_as_percent_of_their_mean_size": 5.6}, "rev-vdW-DF2 against r²SCAN+rVV10": {"on_each_member's_sign": {"agree": 2, "disagree": 0}, "on_each_pair's_order": {"agree": 1, "disagree": 0}, "mean_difference": 0.27, "mean_absolute_difference_as_percent_of_the_mean_size": 14.8, "mean_absolute_difference_in_changes_between_members_as_percent_of_their_mean_size": 16.7}, "RPBE against r²SCAN+rVV10": {"on_each_member's_sign": {"agree": 1, "disagree": 1}, "on_each_pair's_order": {"agree": 1, "disagree": 0}, "mean_difference": 1.58, "mean_absolute_difference_as_percent_of_the_mean_size": 86.1, "mean_absolute_difference_in_changes_between_members_as_percent_of_their_mean_size": 43.5}}}, {"quantity": "the adsorption energy, in eV", "methods_and_checks": ["Plane-wave PAW DFT on slabs in VASP 6.6.1, with no zero-point terms. A learned potential proposed the structures, r²SCAN+rVV10 converged them, and any other method is a single point on those. This sort of step missed our check against measurements. Against 4 measured apparent activation energies, of silanes with silica's OH and of water with Al–CH₃, with zero-point terms added, r²SCAN+rVV10 was off by 0.27 eV on average (31% of their mean size), and too low in 2. On the same structures the error was 0.26 eV (30%) in HSE06-D3(BJ), 0.28 eV (33%) in rev-vdW-DF2, 0.48 eV (56%) in RPBE. Of 5 differences over 0.3 eV between those cases, r²SCAN+rVV10 had the right sign in 3, and was off by 0.45 eV (55%) on average. One reference was measured in supercritical CO₂, and one is our slope through two measured rates. No barrier of a metal precursor, or on a nitride, was checked. As a rough test of energies, one molecule's ligand exchanges in r²SCAN+rVV10 released this share of a whole cycle's measured heat, which includes the film's condensation: 72% for Al₂O₃. These checks, and any counts of repeated searches, are from calculations in our DFT code, another code. On our DFT code's structures for 81 cases, VASP's barriers and energies differed from that code's by a mean 0.016 eV in r²SCAN+rVV10 (1.4% of their mean size), by 0.009 eV or less in HSE06-D3(BJ) and RPBE (under 1%), and by 0.031 eV in rev-vdW-DF2 (3%). In the 38 quickest of 64 cases that were repeated whole, r²SCAN+rVV10's values differed by a median 0.013 eV (1%). But three of those searches ended with another path or site, and had values up to fourfold, or 1.5 eV, apart. RPBE has no dispersion term, so can put a state that dispersion binds, as it does a large adsorbed molecule, far too high. The methods' agreement is therefore also counted without it."], "members": [{"member": "Al (monomer)", "note": "Its own record lists a doubt. In its adsorbed state a bond of the surface's own has already changed.", "r²SCAN+rVV10": -3.46, "HSE06-D3(BJ)": -3.7, "rev-vdW-DF2": -3.04, "RPBE": -1.63}, {"member": "B", "note": "Its own record lists a doubt. Its largest rise ends at a product far above its lowest.", "r²SCAN+rVV10": -1.86, "HSE06-D3(BJ)": -1.96, "rev-vdW-DF2": -1.62, "RPBE": -0.41}], "agreement": {"margin": 0.03, "all methods but RPBE": {"on_each_member's_sign": {"agree": 2, "disagree": 0}, "on_each_pair's_order": {"agree": 1, "disagree": 0}}, "all methods": {"on_each_member's_sign": {"agree": 2, "disagree": 0}, "on_each_pair's_order": {"agree": 1, "disagree": 0}}, "HSE06-D3(BJ) against r²SCAN+rVV10": {"on_each_member's_sign": {"agree": 2, "disagree": 0}, "on_each_pair's_order": {"agree": 1, "disagree": 0}, "mean_difference": -0.17, "mean_absolute_difference_as_percent_of_the_mean_size": 6.4, "mean_absolute_difference_in_changes_between_members_as_percent_of_their_mean_size": 8.8}, "rev-vdW-DF2 against r²SCAN+rVV10": {"on_each_member's_sign": {"agree": 2, "disagree": 0}, "on_each_pair's_order": {"agree": 1, "disagree": 0}, "mean_difference": 0.33, "mean_absolute_difference_as_percent_of_the_mean_size": 12.4, "mean_absolute_difference_in_changes_between_members_as_percent_of_their_mean_size": 11.2}, "RPBE against r²SCAN+rVV10": {"on_each_member's_sign": {"agree": 2, "disagree": 0}, "on_each_pair's_order": {"agree": 1, "disagree": 0}, "mean_difference": 1.64, "mean_absolute_difference_as_percent_of_the_mean_size": 61.7, "mean_absolute_difference_in_changes_between_members_as_percent_of_their_mean_size": 23.7}}}, {"quantity": "the reaction energy, in eV", "methods_and_checks": ["Plane-wave PAW DFT on slabs in VASP 6.6.1, with no zero-point terms. A learned potential proposed the structures, r²SCAN+rVV10 converged them, and any other method is a single point on those. This sort of step missed our check against measurements. Against 4 measured apparent activation energies, of silanes with silica's OH and of water with Al–CH₃, with zero-point terms added, r²SCAN+rVV10 was off by 0.27 eV on average (31% of their mean size), and too low in 2. On the same structures the error was 0.26 eV (30%) in HSE06-D3(BJ), 0.28 eV (33%) in rev-vdW-DF2, 0.48 eV (56%) in RPBE. Of 5 differences over 0.3 eV between those cases, r²SCAN+rVV10 had the right sign in 3, and was off by 0.45 eV (55%) on average. One reference was measured in supercritical CO₂, and one is our slope through two measured rates. No barrier of a metal precursor, or on a nitride, was checked. As a rough test of energies, one molecule's ligand exchanges in r²SCAN+rVV10 released this share of a whole cycle's measured heat, which includes the film's condensation: 72% for Al₂O₃. These checks, and any counts of repeated searches, are from calculations in our DFT code, another code. On our DFT code's structures for 81 cases, VASP's barriers and energies differed from that code's by a mean 0.016 eV in r²SCAN+rVV10 (1.4% of their mean size), by 0.009 eV or less in HSE06-D3(BJ) and RPBE (under 1%), and by 0.031 eV in rev-vdW-DF2 (3%). In the 38 quickest of 64 cases that were repeated whole, r²SCAN+rVV10's values differed by a median 0.013 eV (1%). But three of those searches ended with another path or site, and had values up to fourfold, or 1.5 eV, apart. RPBE has no dispersion term, so can put a state that dispersion binds, as it does a large adsorbed molecule, far too high. The methods' agreement is therefore also counted without it."], "members": [{"member": "Al (monomer)", "note": "Its own record lists a doubt.", "r²SCAN+rVV10": -2.18, "HSE06-D3(BJ)": -2.31, "rev-vdW-DF2": -1.95, "RPBE": -1.21}, {"member": "B", "note": "Its own record lists a doubt. Its largest rise ends at a product far above its lowest.", "r²SCAN+rVV10": -1.67, "HSE06-D3(BJ)": -1.85, "rev-vdW-DF2": -1.51, "RPBE": -0.58}], "agreement": {"margin": 0.03, "all methods but RPBE": {"on_each_member's_sign": {"agree": 2, "disagree": 0}, "on_each_pair's_order": {"agree": 1, "disagree": 0}}, "all methods": {"on_each_member's_sign": {"agree": 2, "disagree": 0}, "on_each_pair's_order": {"agree": 1, "disagree": 0}}, "HSE06-D3(BJ) against r²SCAN+rVV10": {"on_each_member's_sign": {"agree": 2, "disagree": 0}, "on_each_pair's_order": {"agree": 1, "disagree": 0}, "mean_difference": -0.155, "mean_absolute_difference_as_percent_of_the_mean_size": 8.1, "mean_absolute_difference_in_changes_between_members_as_percent_of_their_mean_size": 9.8}, "rev-vdW-DF2 against r²SCAN+rVV10": {"on_each_member's_sign": {"agree": 2, "disagree": 0}, "on_each_pair's_order": {"agree": 1, "disagree": 0}, "mean_difference": 0.195, "mean_absolute_difference_as_percent_of_the_mean_size": 10.1, "mean_absolute_difference_in_changes_between_members_as_percent_of_their_mean_size": 13.7}, "RPBE against r²SCAN+rVV10": {"on_each_member's_sign": {"agree": 2, "disagree": 0}, "on_each_pair's_order": {"agree": 1, "disagree": 0}, "mean_difference": 1.03, "mean_absolute_difference_as_percent_of_the_mean_size": 53.5, "mean_absolute_difference_in_changes_between_members_as_percent_of_their_mean_size": 23.5}}}]}